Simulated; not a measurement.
{"formula": "Mg7Si4O14(OH)2", "space_group": "C2", "property": "the elastic constants, and the bulk, shear and Young's moduli", "method": {"name": "small strains, starting from the crystal as relaxed in RPBE", "program": "our DFT code", "run_in": "RPBE", "as_run": ["Our DFT code strained the relaxed crystal, in RPBE."], "by_quantity": ["elastic constant C₁₁, elastic constant C₁₂, elastic constant C₁₃, elastic constant C₃₃, elastic constant C₄₄, elastic constant C₆₆: RPBE; in the model cell's axes, which needn't be the real crystal's"], "in_general": "The cell is strained slightly along each independent direction, its atoms are relaxed, and the elastic constants are read from the stresses, in the ground state's own method and magnetic order. The moduli are Hill's means for a dense polycrystal at 0 K. They say how a perfect crystal gives at first, and nothing of when it yields or breaks. Our DFT code, VASP or ABINIT gives the forces and stresses, and our own scripts fit the constants to them. Outside our DFT code they also relax the atoms, and they correct VASP's stress for its cutoff.", "caveats": ["Real hydrous wadsleyite has its Mg vacancies mostly on one site, at random, with H on the O beside them. This is an ordered model of it."]}, "notes": ["Our DFT code strained the relaxed crystal, in RPBE."], "structure": {"cell": {"a": 10.466, "b": 11.855, "c": 5.779, "beta": 126.37}, "sites": [["Mg", "2a", 0, 0, 0], ["Mg", "2a", 0, 0.2719, 0], ["Mg", "2b", 0, -0.0094, 0.5], ["Mg", "4c", 0.2185, 0.6367, 0.9784], ["Mg", "4c", 0.2224, 0.3807, -0.0613], ["H", "4c", 0.0651, 0.1661, 0.4066], ["Si", "4c", 0.1386, 0.5082, 0.3825], ["Si", "4c", 0.1367, 0.763, 0.3919], ["O", "4c", 0.0127, 0.4046, 0.2531], ["O", "4c", 0.0079, 0.8693, 0.2571], ["O", "4c", 0.0205, 0.1286, 0.7715], ["O", "4c", 0.0382, 0.6354, 0.2915], ["O", "4c", 0.2484, 0.5099, 0.2595], ["O", "4c", 0.2509, 0.5106, 0.7422], ["O", "4c", 0.2414, 0.7567, 0.2655], ["O", "4c", 0.2491, 0.7622, 0.7516]], "relaxed_in": "RPBE", "starting_structure": "a guess, made by putting two H in place of one Mg in eight in wadsleyite from the Crystallography Open Database"}, "values": {"bulk_modulus_in_GPa": 115, "shear_modulus_in_GPa": 75, "Young's_modulus_in_GPa": 185}, "notes_on_the_results": {"notes": ["Elastic constants in GPa (atoms relaxed under strains of about 1%, x along a and y in the plane of a and b): C₁₁ = 210, C₁₂ = 50.6, C₁₃ = 69.2, C₂₂ = 249, C₂₃ = 55.8, C₃₃ = 238, C₄₄ = 72.3, C₅₅ = 70.8, C₆₆ = 68.6, C₁₅ = −30.5, C₂₅ = 13.7, C₃₅ = −12.1, C₄₆ = 4.3.", "A polycrystal, by Hill's mean: bulk modulus 115 GPa, shear modulus 75.1 GPa, Young's modulus 185 GPa, Poisson's ratio 0.23."]}, "run_times": {"this_calculation": ["Our DFT code, RPBE relaxation in a fixed cell for the elastic constants, 9 runs (29 atoms, 75 k-points): from 14 s to 42 s (both of those: 5 steps) on 16 vCPUs, summing to 3.6 min."]}}